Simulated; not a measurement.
{"formula": "YMo6Se8", "space_group": "R-3", "property": "surface energy and work function", "of": {"face": "(1 0 -1 1)", "termination": "half a plane of Y, with Se at 0.82 Å beneath it as cut"}, "method": {"name": "r²SCAN on a slab", "program": "dft", "known_error": "In our r²SCAN tests, work functions were 0.2 eV too low on average and up to 0.7 (37 faces of 16 crystals), and five elements' mean surface energies within 21% of measurement; compounds' are untested."}, "notes": ["The surface stress is rough: in our test on one face of a metal, it went from 0.8 to 1.9 N/m with the mesh and the thickness.", "The cut leaves half of one plane on each side, and a face that ends in a whole plane can have very different values.", "The cut breaks 8.8 Y–Se (2.80 to 3.11 Å) and 4.4 Mo–Se (2.75 Å) bonds per nm², for the two new faces together.", "The slab is bare and stoichiometric. A learned potential (PET-OMat) chose its cut and starting positions, from which r²SCAN relaxed it, with its middle held. A reconstruction may have been missed, and no other thickness was tried."], "caution": "Some of these results are doubtful; see the notes after them.", "structure": {"cell": {"a": 9.517, "c": 11.817}, "sites": [["Y", "3a", 0, 0, 0], ["Mo", "18f", 0.0172, 0.1692, 0.4063], ["Se", "6c", 0, 0, 0.2369], ["Se", "18f", 0.005, 0.6267, 0.7486]], "relaxed_in": "r²SCAN", "starting_structure": "a calculated one from the Materials Project", "slab": {"atoms": 60, "thickness_A": 13.5, "surface_cell": {"a": 6.76, "b": 13.52, "gamma": 89.5}}}, "values": {"surface_energy_J_per_m2": 0.43, "work_function_eV": 4.74, "tensile_surface_stress_averaged_over_directions_N_per_m": -1.6, "outer_atoms_move_out_from_slab_middle_A": {"Y": -1.8}}, "ground_state": {"method": "r²SCAN", "program": "dft", "energy_above_hull_meV_per_atom": 13, "magnetic_order": "none"}, "notes_on_the_results": {"notes": ["Relaxing forms new Y–Se bonds of 2.73 Å in place of severed ones.", "It moves Y atoms by up to 1.9 Å, so the values are of a face that has rearranged, and may no longer end as it was cut.", "The remaining notes are on the crystal's structure and ground state.", "The ground state's Fermi level lies about 0.2 eV below a gap of about 0.9 eV, with 1 hole between them for every 15 atoms."]}, "run_times": {"this_property": ["The learned potential PET-OMat, first guess at the structure, which DFT may not use (15 atoms): 12 s on 4 vCPUs (AMD EPYC).", "The learned potential PET-OMat, screening and relaxations of candidate slabs, 3 runs (at most 112 atoms): from 81 s (1 face) to 4.3 min (15 faces) on 16 vCPUs, summing to 8.2 min.", "r²SCAN relaxation in a fixed cell, 3 runs (cell with vacuum, 6 steps): from 67 s (45 atoms, 24 k-points) to 2.6 min (60 atoms, 18 k-points) on 16 vCPUs, summing to 5.6 min.", "r²SCAN single point, 6 runs: from 41 s (15 atoms, 672 k-points) to 2.8 min (30 atoms, 320 k-points) on 16 vCPUs, summing to 7.8 min.", "Together these used 5.8 vCPU-hours.", "These runs were for 3 cuts of its faces together."]}}